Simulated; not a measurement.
{"formula": "CaCu3Co4O12", "space_group": "Im-3", "property": "plasma frequency and Fermi velocity", "method": {"name": "r²SCAN+U (U = 2.3 eV on Co)", "program": "The DFT code and BoltzTraP2 26.3.1", "known_error": "In our tests on 28 metals, its plasma frequencies missed the measured ones by 13% in the median and were mostly too high, most of all in the magnets Fe and FeSn, at 1.7 and 2.6 times the measured."}, "notes": ["BoltzTraP2 interpolated the bands from 216 irreducible k-points. The sums over the Fermi surface are at 300 K, without spin–orbit coupling. The plasma frequency is Drude's, unscreened. All electrons are taken to have one mean free path λ, which isn't calculated. Correlations that make electrons heavier are left out.", "These figures depend on the U, and this method can leave a real Mott insulator metallic.", "These are the figures of the magnetic order that is given, and can change much with that order.", "The remaining notes are on the crystal's structure and ground state.", "r²SCAN binds monovalent Cu in oxides too weakly against divalent Cu and the metal, by about 0.1 eV for each Cu atom in our test against measurement. So it makes Cu₂O unstable against CuO and Cu, though the real one is stable.", "r²SCAN+U can choose the wrong magnetic order, or give one to a crystal that really has none."], "caution": "The crystal's structure or ground state is in some doubt; see the notes after the results.", "values": {"plasma_frequency_eV": 1.36, "rms_fermi_velocity_1e5_m_per_s": 1.26, "resistivity_times_mean_free_path_1e-16_ohm_m2": 35.5, "spin_polarisation_of_current_percent": -37}, "structure": {"cell": {"a": 7.089}, "sites": [["Ca", "2a", 0, 0, 0], ["Cu", "6b", 0, 0.5, 0.5], ["Co", "8c", 0.25, 0.25, 0.25], ["O", "24g", 0, 0.1751, 0.3095]], "relaxed_in": "r²SCAN+U (U = 2.3 eV on Co)", "starting_structure": "a calculated one from the Materials Project"}, "ground_state": {"method": "r²SCAN+U", "program": "dft", "energy_above_hull_meV_per_atom": 47, "magnetic_order": "ferromagnetic"}, "notes_on_the_results": {"notes": ["The mean plasma frequency is 0.76 eV for the majority spin and 1.12 eV for the minority spin, which add in squares. In these sums the two spins have 0.13 and 0.26 states per eV and atom, with root-mean-square velocities of 1.22 and 1.28 × 10⁵ m/s. With one relaxation time, the current's spin polarisation is 37%, in favour of the minority spin.", "The remaining notes are on the crystal's structure and ground state.", "In its magnetic order, a distortion strains the crystal by up to 0.2%, which is averaged out in the structure that is given.", "The ground state's Fermi level lies about 0.2 eV below a gap of about 0.5 eV, with 1 hole between them for every 20 atoms.", "The crystal comes out as a metal with its U, which suits insulators: a U favours moments, and an order of charges or orbitals that would open a gap can be missed."]}, "run_times": {"this_property": ["r²SCAN+U single point with band energies, 3 runs (20 atoms, 500 k-points, spin-polarised): from 38 s (bands at 89 k-points) to 68 s (bands at 320 k-points) on 16 vCPUs (AMD EPYC), summing to 2.5 min.", "BoltzTraP2, band interpolation and Boltzmann transport, 2 runs (20 atoms, 12 bands): 6 s (89 irreducible k-points) and 7 s (216 irreducible k-points) on 4 vCPUs (AMD EPYC).", "Together these used 41 vCPU-minutes."]}}